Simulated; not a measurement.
{"formula": "HoN", "space_group": "Fm-3m", "property": "relaxed structure and ground state", "method": {"name": "B3LYP", "program": "our DFT code", "in_general": "The crystal is relaxed with density functional theory in our DFT code, a plane-wave PAW code, using B3LYP, a hybrid functional that was fitted to molecules, with a fifth of exact exchange, with spin. DFT starts from a learned potential's guess (PET-MAD or PET-OMat) where that lies near the starting structure, and from the starting structure too where the guess goes far. A few collinear magnetic orders are tried wherever a moment survives, and the relaxation keeps the starting symmetry unless such an order lowers it. All this is at 0 K, for perfectly ordered crystals, without zero-point energy, spin–orbit coupling, a Hubbard U or long-range dispersion forces. Here r²SCAN relaxes each crystal first and searches its magnetic orders. B3LYP then relaxes it again on a coarser k-mesh, and its energy is corrected to the usual mesh by the change that r²SCAN shows between the two. In HSE06, where we tested it, that leaves an error of about 2 meV per atom in an insulator, and up to 20 in a metal. Where both functionals give a crystal no moments and a gap of over 0.15 eV, and r²SCAN shows that the coarser mesh displaces its structure, that is corrected in the same way.", "caveats": ["Holding 4f in the core can leave false steps in formation energy against La and Lu, which keep it in the valence. We haven't measured them in B3LYP. A frozen 4f shell overstates the lanthanides' contraction. In our r²SCAN tests against measured cells, insulators' volumes were typically 2% too large with Pr or Nd and 1 to 2% too small with Dy to Tm, against 0.5% too large with Y, La or Lu.", "Our PAW files hold the 4f electrons of Ho in the core, as those of a trivalent ion, so its 4f moments and levels are left out unless a method treats that shell by name."]}, "notes": ["Ho is calculated as trivalent, with its 4f electrons held in the core, so their moment and levels are left out. Its PAW file is pslibrary's, regenerated by Quantum ESPRESSO 7.5's atomic code with an added f projector that was set by agreement with VASP.", "Holding 4f in the core can leave false steps in formation energy against La and Lu, which keep it in the valence. We haven't measured them in B3LYP. A frozen 4f shell overstates the lanthanides' contraction. In our r²SCAN tests against measured cells, insulators' volumes were typically 2% too large with Pr or Nd and 1 to 2% too small with Dy to Tm, against 0.5% too large with Y, La or Lu."], "structure": {"cell": {"a": 4.895}, "sites": [["Ho", "4a", 0, 0, 0], ["N", "4b", 0.5, 0.5, 0.5]], "relaxed_in": "B3LYP", "starting_structure": "a measured one from the Crystallography Open Database", "before_relaxation": {"space_group": "Fm-3m", "cell": {"a": 4.87}, "sites": [["Ho", "4a", 0, 0, 0], ["N", "4b", 0.5, 0.5, 0.5]]}}, "values": {"volume_Å3_per_atom": 14.66, "density_g_per_cm3": 10.13, "formation_energy_eV_per_atom": -1.887, "band_gap_eV": 1.42, "least_direct_gap_eV": 1.88, "magnetic_order_without_4f_moments": "none"}, "measured": ["Measured at an unlisted temperature: a = 4.870 Å (Child et al., Physical Review 131, 922, 1963; COD 1537714). The relaxed volume is 1.6% larger."], "notes_on_the_results": {"notes": ["Relaxed HoN: space group Fm-3m, 2 atoms in the primitive cell, 14.66 Å³ per atom, 10.13 g/cm³", "Neighbours: Ho has 6 N at 2.45 Å and 12 Ho at 3.46 Å [HoN₆ octahedron]. N has 6 Ho at 2.45 Å.", "Formation energy: −1.887 eV per atom, from hcp Ho (space group P6_3/mmc, with weak antiferromagnetic 5d moments in B3LYP) and N₂ molecules.", "Magnetism: no moments. Ho's 4f moment is left out, since its 4f electrons are held in the core.", "r²SCAN had relaxed the crystal to 14.26 Å³ per atom.", "Band gap (B3LYP): 1.42 eV, indirect, from Γ to X. The least direct gap is 1.88 eV, at X. On this structure r²SCAN's gap is 0.47 eV, and its least direct gap is 0.89 eV."]}, "run_times": {"this_calculation": ["Our DFT code, r²SCAN single point, 5 runs (2 atoms): from 1 s (11×11×11 k-mesh) to 2 s (3,456 k-points) on 4 vCPUs, summing to 7 s.", "Our DFT code, r²SCAN relaxation (2 atoms, 9×9×9 k-mesh, 5 steps): 3 s on 4 vCPUs (Intel Xeon).", "Our DFT code, B3LYP relaxation (2 atoms, 7×7×7 k-mesh, 4 steps): 24 s on 16 vCPUs (AMD EPYC).", "Our DFT code, r²SCAN single point with band energies, 2 runs (2 atoms, 9×9×9 k-mesh): 1 s (bands at 145 k-points) and 1 s (bands at 5 k-points) on 4 vCPUs (AMD EPYC).", "Our DFT code, B3LYP single point (2 atoms, 8×8×8 k-mesh): 4 s on 16 vCPUs (AMD EPYC).", "Together these used 8.3 vCPU-minutes."]}}